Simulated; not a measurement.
{"formula": "Ti3Mn2Al", "space_group": "P4/mmm", "property": "Bader charges", "method": {"name": "r²SCAN, with Bader's analysis of the density", "program": "our DFT code", "known_error": "In our tests on over 100 crystals, our DFT code's and VASP's mean charges of an element differed by 0.01 e in the median, and by about 0.3 e at most, in perchlorates, where our DFT code's match a calculation with all the electrons."}, "notes": ["Sites are numbered by element in the order of the structure's list, and are given only where an element's atoms differ by 0.05 e or more.", "A Bader charge is not an oxidation state: in a salt it's usually smaller, and in an alloy it also counts how the atoms share the space.", "Our own script averages the atoms' charges, and gives any maximum of the density on a bond between two like atoms of a non-metal or metalloid to those atoms.", "Electrons between the atoms, as in an electride, count as an atom's unless the density has a maximum there."], "structure": {"cell": {"a": 3.039, "c": 9.152}, "sites": [["Ti", "1a", 0, 0, 0], ["Ti", "2g", 0, 0, 0.308], ["Mn", "2h", 0.5, 0.5, 0.1681], ["Al", "1d", 0.5, 0.5, 0.5]], "relaxed_in": "r²SCAN", "starting_structure": "a calculated one from the Open Quantum Materials Database"}, "values": {"mean_charges_e": {"Ti": 1.11, "Mn": -1.3, "Al": -0.72}, "charges_of_unlike_sites_e": {"Ti1": 1.23, "Ti2": 1.05}, "mean_basin_volumes_Å3": {"Ti": 10.6, "Mn": 17.1, "Al": 18.7}}, "ground_state": {"method": "r²SCAN", "program": "our DFT code", "energy_above_hull_meV_per_atom": 38, "magnetic_order": "none"}, "run_times": {"this_property": ["Our DFT code, r²SCAN single point with Bader charges (6 atoms, 1,014 k-points): 16 s on 4 vCPUs (AMD EPYC)."]}}